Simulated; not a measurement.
{"formula": "Mg5CdS6", "space_group": "C2/m", "property": "lattice thermal conductivity", "of": {"temperature_K": 300}, "method": {"name": "the phonons' Boltzmann equation with three-phonon, four-phonon and isotope scattering, and wave-like tunnelling between branches, on forces from r²SCAN", "program": "The DFT code, phono3py 4.13 and FourPhonon 1.3, with our own scripts for the force constants", "known_error": "In our test of r²SCAN near 300 K on 44 crystals that are bonded in three dimensions, it lay typically 13% above single crystals' measured values and 50% above polycrystals', and one in ten was off by a factor of 2."}, "notes": ["Mg and Cd are ordered here on sites with like surroundings, over which a real sample may mix them at random. The conductivity is the ordered model's. Scattering by disorder is left out, so the disordered alloy's may be several times lower, above all where it mixes unlike masses.", "The conductivity is a mean over directions, for the perfect lattice as it is at 0 K, whether or not that survives to this temperature.", "The force constants were fitted to the forces in 118 randomly displaced supercells, with Born charges found by perturbation theory with r²SCAN.", "The strongest bonds set the cubic forces' share, which says little of a loosely held atom.", "The carriers' medians are weighted by the heat that each mode carries, and that of the free path needn't be the product of the other two. These medians follow whichever modes still carry the heat, so more scattering can raise them.", "Branches are counted from the lowest at each wavevector.", "The phonons' mesh has 810 wavevectors, and a listed mode's share of the heat is that of all its equivalent wavevectors together. The modes nearest Γ also stand for the longer waves that the mesh misses, so their shares, and those of the lowest frequencies, depend on the mesh.", "Tunnelling between branches is in the conductivity, and is left out of the shares of the heat and of the medians.", "The grains' walls are taken to scatter every phonon. The values by axis within one grain have the bulk crystal's tunnelling.", "This cell is nearly made up of copies of a smaller one, whose branches it folds together, so tunnelling's share isn't settled. In our test, on structures that a learned potential relaxed and with its forces, practically pure MgO, Si and AlN in cells of 16 to 64 atoms got 11 to 25% less conductivity than in their own cells, and up to 22% of it counted as tunnelling, against under 1%.", "An element's sites are numbered in the order in which the structure lists them.", "Wavevectors q are in the reciprocal axes of the conventional cell.", "The remaining notes are on the crystal's structure and ground state.", "The gap in r²SCAN is typically 20 to 30% too narrow, by our tests."], "values": {"conductivity_W_per_m_K": 4.4, "conductivity_by_axis_W_per_m_K": {"a": 4.5, "b": 4.3, "c": 4.7}, "principal_conductivities_W_per_m_K": [4.2, 4.3, 4.8], "isotopically_pure_conductivity_W_per_m_K": 4.5, "conductivity_in_100_nm_grains_W_per_m_K": 3.1, "conductivity_by_axis_within_one_100_nm_grain_W_per_m_K": {"a": 3.1, "b": 3.0, "c": 3.2}, "frequency_below_which_heat_is_carried_in_100_nm_grains_cm-1": {"50%": 140, "90%": 258}, "percent_of_heat_by_the_lowest_three_branches_in_100_nm_grains": 40, "lattice_thermal_diffusivity_mm2_per_s": 2.1, "isochoric_heat_capacity_MJ_per_m3_K": 2.09, "heat_carriers": {"median_free_path_nm": 22, "median_speed_km_per_s": 3.4, "median_lifetime_ps": 6.2, "percent_of_heat_capacity_that_carries_half_the_heat": 0.52}, "frequency_below_which_heat_is_carried_cm-1": {"50%": 60, "90%": 232}, "percent_of_heat_by_frequency_cm-1": {"0 to 50": 42, "50 to 100": 18, "100 to 150": 10, "150 to 200": 13, "200 to 250": 9, "250 to 300": 4, "over 300": 3}, "percent_of_heat_by_branch": {"1": 16, "2": 28, "3": 17, "4": 2, "5": 2, "6": 5, "7 to 36": 31}, "modes_that_carry_the_most_heat": [{"branch": 2, "at": "q = (0, 1/5, 0)", "equivalent_wavevectors": 2, "frequency_cm-1": 24, "speed_km_per_s": 3.9, "lifetime_ps": 170, "percent_of_heat": 6.3}, {"branch": 1, "at": "q = (1/9, 0, −1/9)", "equivalent_wavevectors": 2, "frequency_cm-1": 28, "speed_km_per_s": 3.8, "lifetime_ps": 170, "percent_of_heat": 5.5}, {"branch": 2, "at": "q = (1/9, 0, −1/9)", "equivalent_wavevectors": 2, "frequency_cm-1": 28, "speed_km_per_s": 3.8, "lifetime_ps": 150, "percent_of_heat": 5.0}, {"branch": 2, "at": "q = (0, 1/5, 1/9)", "equivalent_wavevectors": 4, "frequency_cm-1": 34, "speed_km_per_s": 3.8, "lifetime_ps": 76, "percent_of_heat": 4.2}, {"branch": 3, "at": "q = (0, 0, 1/9)", "equivalent_wavevectors": 2, "frequency_cm-1": 41, "speed_km_per_s": 6.5, "lifetime_ps": 39, "percent_of_heat": 3.6}, {"branch": 3, "at": "q = (1/9, 0, 0)", "equivalent_wavevectors": 2, "frequency_cm-1": 41, "speed_km_per_s": 6.5, "lifetime_ps": 38, "percent_of_heat": 3.6}, {"branch": 3, "at": "q = (0, 1/5, 0)", "equivalent_wavevectors": 2, "frequency_cm-1": 40, "speed_km_per_s": 6.4, "lifetime_ps": 22, "percent_of_heat": 2.1}, {"branch": 2, "at": "q = (1/9, 1/5, 0)", "equivalent_wavevectors": 4, "frequency_cm-1": 34, "speed_km_per_s": 3.7, "lifetime_ps": 33, "percent_of_heat": 1.8}], "heat_capacity_weighted_anharmonic_linewidth_percent_of_frequency": 2.4, "cubic_forces_at_classical_thermal_displacements_percent_of_harmonic": 20, "four_phonon_percent_of_heat_carrying_phonons_scattering": 13, "tunnelling_percent_of_conductivity": null}, "structure": {"cell": {"a": 6.436, "b": 11.143, "c": 6.434, "beta": 109.52}, "sites": [["Mg", "2a", 0, 0, 0], ["Mg", "4g", 0, 0.3349, 0], ["Mg", "4h", 0, 0.1674, 0.5], ["Cd", "2d", 0, 0.5, 0.5], ["S", "4i", 0.244, 0, 0.7561], ["S", "8j", 0.2448, 0.1704, 0.2466]], "relaxed_in": "r²SCAN", "starting_structure": "a calculated one from the Alexandria database"}, "ground_state": {"method": "r²SCAN", "program": "dft", "energy_above_hull_meV_per_atom": 26, "magnetic_order": "none"}, "notes_on_the_results": {"notes": ["The direction of the lowest principal value lies 24° from the normal to b and c.", "The conductivity would be 15% higher without four-phonon scattering, and unchanged in the relaxation-time approximation.", "Our own correction for the longest sound waves, which phono3py's mesh samples poorly, gives 14% of the conductivity.", "Tunnelling isn't calculated again for the mean values without four-phonon scattering, with one isotope of each element and in grains, but is held at 0.71 W/(m K).", "By the fitted force constants, the lowest optical mode at Γ is 102 cm⁻¹, moving the atoms mostly along c, with 66% of its kinetic energy on Cd, 20% on S (11% on S2) and 14% on Mg (12% on Mg3); and the lowest mode of the waves that double the cell, at q = (1/2, 1/2, 1/2), is 78 cm⁻¹, with 84% of its kinetic energy on Cd.", "A separate calculation of its harmonic spectrum, by frozen waves, found no imaginary mode at its own wavevectors."]}, "run_times": {"this_property": ["Drawing of randomly displaced supercells: 2 s on 4 vCPUs (AMD EPYC).", "r²SCAN single point, 100 runs: from 6 s (36 atoms, 12 k-points) to 31 s (60 atoms, 12 k-points) on 16 vCPUs (AMD EPYC), summing to 22 min.", "r²SCAN single point, 22 runs: from 16 s (36 atoms, 2×2×2 k-mesh) to 22 s (48 atoms, 6 k-points) on 4 vCPUs (AMD EPYC), summing to 7.0 min.", "r²SCAN DFPT permittivity and Born charges with their ground state (12 atoms, 80 k-points, further k-points of its own for the field's response): 27 s on 16 vCPUs (AMD EPYC).", "phono3py and FourPhonon, phonon Boltzmann transport with three-phonon scattering and randomly sampled four-phonon processes, after a fit of force constants to given forces (12 atoms, 810 three-phonon q-points): 5.1 min on 16 vCPUs (AMD EPYC).", "Together these used 7.8 vCPU-hours."]}}